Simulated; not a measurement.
{"formula": "PaI3Br", "space_group": "C2/m", "property": "Bader charges", "method": {"name": "r²SCAN+rVV10, with Bader's analysis of the density", "program": "our DFT code", "known_error": "In our tests on over 100 crystals, our DFT code's and VASP's mean charges of an element differed by 0.01 e in the median, and by about 0.3 e at most, in perchlorates, where our DFT code's match a calculation with all the electrons."}, "notes": ["A Bader charge is not an oxidation state: in a salt it's usually smaller, and in an alloy it also counts how the atoms share the space.", "Our own script averages the atoms' charges, and gives any maximum of the density on a bond between two like atoms of a non-metal or metalloid to those atoms.", "The values leave out spin–orbit coupling.", "The remaining notes are on the crystal's structure and ground state.", "Few compounds of Pa have been made, so a missing competing phase is likelier than usual.", "A partly filled 5f shell has several states in r²SCAN, and a calculation can end in one that is up to 0.1 eV per atom above the lowest, with another gap and another ranking of the magnetic orders. An order of the 5f electrons can distort a crystal far more here than it really does: in our tests it strained a cubic one by 3.5%.", "r²SCAN puts the filled 5f levels of protactinium too high and the empty ones too low, so the real gap may be much wider than r²SCAN's, as it was by 1.5 to 2 eV in our tests of three dioxides.", "With spin–orbit coupling a gap in r²SCAN+rVV10 is usually too narrow, so it needn't be nearer the real one than the gap without.", "r²SCAN+rVV10 can choose the wrong magnetic order, or give one to a crystal that really has none."], "caution": "The crystal's structure or ground state is in some doubt; see the notes after the results.", "structure": {"cell": {"a": 13.63, "b": 8.849, "c": 9.77, "beta": 133.15}, "sites": [["Pa", "4e", 0.25, 0.25, 0], ["I", "4i", 0.2172, 0, 0.1882], ["I", "8j", 0.042, 0.2524, 0.3182], ["Br", "4i", 0.2747, 0, 0.8339]], "relaxed_in": "r²SCAN+rVV10", "starting_structure": "a calculated one from the Alexandria database"}, "values": {"mean_charges_e": {"Pa": 2.15, "I": -0.51, "Br": -0.61}, "mean_basin_volumes_Å3": {"Pa": 22.2, "I": 50.5, "Br": 39.8}}, "ground_state": {"method": "r²SCAN+rVV10", "program": "our DFT code", "energy_above_hull_meV_per_atom": 47, "magnetic_order": "antiferromagnetic"}, "notes_on_the_results": {"notes": ["The remaining notes are on the crystal's structure and ground state.", "The crystal's relaxation began in space group Imma with 10 atoms in the primitive cell, and didn't keep that symmetry.", "The ground state's moments on protactinium are the spins alone, without the orbital moments that spin–orbit coupling brings. The real moments on protactinium, and their order, may be quite different, or they may vanish.", "The ground state's band edges weren't searched for again with spin–orbit coupling, so its gap with that may be too wide."]}, "run_times": {"this_property": ["Our DFT code, r²SCAN+rVV10 single point with Bader charges (20 atoms, 48 k-points, spin-polarised): 11 min on 16 vCPUs (Intel Xeon)."]}}